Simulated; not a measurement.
{"title": "A matched pair for the selective deposition of Ru: Ru(EtCp)₂, with ethanedithiol as the inhibitor, on TiN(100) and on Si₃N₄", "precursor": "Ru(EtCp)₂ [bis(ethylcyclopentadienyl)ruthenium]", "inhibitor": "ethanedithiol [1,2-ethanedithiol]", "series": ["Selective deposition: Ru(EtCp)₂ [bis(ethylcyclopentadienyl)ruthenium], after each inhibitor, on two surfaces. The first is bare TiN(100), and the second is amorphous Si₃N₄ with 4.3 NH₂ and 4.3 NH per nm²"], "method": "Plane-wave PAW DFT, on periodic slabs. Learned potentials quenched any glass and proposed the poses and paths, and r²SCAN+rVV10 refined the lowest, so it gives the structures, bond lengths and charges. The other functionals' energies are single points on those structures, with hybrids only where the slab has a gap. A lower pose or path may exist, and only a few sorts of first reaction were searched. On a layer those were up to three sorts at what is left of the surface, and one attack on the inhibitor.", "known_errors": "Such calculations failed our test of whether they predict a measured selectivity. A kinetic rule, which we fixed beforehand, turned their energies into a call of growth on one surface, on the other, or with no selectivity. It was right for 22 of 50 published cases (44%), where always saying “no selectivity” is right for 25. Of the 25 selective cases it got 6 and had 3 backwards, and it called 9 of the other 25 selective. Where all the functionals agreed it was right for 19 of 38. On 24 further cases it got 11, as does that same guess. This tests the slabs, the energies and that rule together, and says nothing of any one energy's accuracy. The simpler comparisons of rates that are given here weren't tested themselves, and neither they nor the methods' agreement should be read as a forecast of whether or where a film grows. Each surface is one small, ideal patch, which is taken to stay as it is. A rate is that of the most reactive site that was found, however scarce, so a face with few such sites can seem as reactive as one with many. Steps, grain boundaries, dirt, later reactions, the precursor's decomposition in the gas and the growth of nuclei are left out, so a ratio of first steps' rates isn't a film's selectivity. This method's transition states missed our check against measurements: r²SCAN+rVV10 put 18 of 19, mostly of small molecules on silicon and metals, lower against the gas than experiments do, and was off by 0.38 eV on average (76% of their mean size, or 3.7 decades in a rate at 250 °C), and rev-vdW-DF2 by 0.30 eV (59%). A second check judged r²SCAN+rVV10's mean errors by pass marks that we fixed beforehand. Its measurements are mostly of small molecules, and its desorptions mostly of weakly bound ones, near 200 K. The 55 free-energy barriers to desorption from metals were 22% off, mostly too high, which passes, but is no better than guessing one value for all (rev-vdW-DF2 was 30% off, mostly too low, and misses). Without Au and Ag r²SCAN+rVV10's error is 32%, which would miss. The 31 on bare oxides and graphite were 18% off, which passes (rev-vdW-DF2 was 29% off, and misses). The 20 prefactors of desorption were 1.5 decades off, mostly too high, which only just passes, but is no better than guessing one value for all. The 16 free-energy barriers to a first reaction on metals were 26% off, mostly too low, which misses (rev-vdW-DF2 was 26% off, mostly too low, and misses). The 14 free-energy barriers to a layer's decomposition on metals were 51% off, mostly too high, which misses, and is no better than guessing one value for all (rev-vdW-DF2 was 50% off, and misses). The worst was four times too high, in a perfect layer that left its fragments no free site, and 3 more layers gave no value. The 10 chances that a precursor reacts at a collision were 4.2 decades off, too high in 8, which misses, and is no better than guessing one value for all (rev-vdW-DF2 was 4.0 decades off, too high in 8, and misses). About half of those references are our estimates from the dose that saturates a face, whereas the calculation is for its best site. The 12 chances that H₂ or CH₄ reacts at a collision with a metal were 1.6 decades off, too high in 12, which passes (rev-vdW-DF2 was 1.0 decades off, too high in 10, and passes). The 43 full layers' densities were 27% off, which misses. On metals the outcome was right for 42 of 43 molecules that react on heating, and 18 of 27 that leave whole, which misses. Another 5 of its slowest cases hadn't ended. No rate was checked for a precursor of Mo, Ru or Hf, on a native oxide, or for any precursor on a layer. The Si₃N₄ slab isn't in its lowest form. The values here count from the slab as it was prepared, unless they say otherwise.", "definitions": "Energies are electronic ones, in eV, with no zero-point term. A binding energy, a top and a reaction energy count from the surface and the molecule apart, and are negative where they lie lower. A reaction's top is its highest saddle, or what stands in for one, and its products may lie higher still. Its barrier is that top above the whole molecule's bound state, as it's given. No barrier was searched between that state and the gas or a path's start, so the desorption barrier is taken as the binding's size. A reaction's values are those of the site where its path was followed, and its product may lie lower at another. A table of the fastest reaction's rates takes each method's own fastest at each temperature. But on a layer each reaction's way in from the gas was followed too, and gives the top where it's the harder step. A layer's loss counts from the intact layer, with any co-reactant apart. It's that of one of the better-held molecules, so a weaker one may go sooner, and the last ones later. A method that has no value for it is given r²SCAN+rVV10's in the fates. Those and the uptakes are a freshly dosed layer's, before any co-reactant. A star marks what is bound to the surface, and ·H a molecule or ligand that has taken up a hydrogen.", "rates": {"about": "Rates are by transition-state theory, from each named method's energies on r²SCAN+rVV10's structures, with a value for each temperature. The spread is the range of the methods' logarithms. rev-vdW-DF2 and optB88-vdW are close kin, so their agreement shows little. Gases are ideal, with their translation, rigid rotation, symmetry number and spin. Calculated vibrations are r²SCAN+rVV10's harmonic ones, of the whole molecule and of the surface's light atoms that it engages. A small imaginary one counts as real, and any under 50 cm⁻¹ is raised to that. Estimated vibrations come from a rule of ours, which turns a gas's rigid motions into soft vibrations and is fitted to calculated ones, so their prefactors are only typical ones. On 919 calculated states, most of them outside that fit, it misses the free energy's thermal part by 12% on average (about 13-fold in a rate at 280 °C), and by far more with bulky ligands, so it's shifted to match a like calculated state where there is one. For a bulky precursor that is bonded or reacting on an insulator's layer, that shift instead comes from fits of ours to how tightly its structure is held, made on about 4,000 calculated states. With each face left out in turn, they miss those states' thermal part by 5% on average (about threefold in a rate at 250 °C). They're less sure in the most crowded states, and at a top that is no saddle. On a conductor's layer the same fits are used, and are less sure, since they were made on insulators. They're corrected there by half of their mean miss on the clean face, for that precursor or else for others. Every site is taken to cover 0.2 nm², to match the calculated one, to ignore its neighbours and to trap each molecule that strikes it while it's empty. Desorption follows from that by detailed balance. “At once” marks a constant over kT/h, about 10¹³ s⁻¹, where this theory fails and no spread is given. A reaction's rate is how fast an unreacted site is converted for good, if that were its only reaction. A product can fall back until its by-product leaves, or until a further step uses it up, which is assumed to take a second. Only the time that a site spends unreacted is counted, so a rate can exceed that step's. A layer's group that leaves as a molecule counts as lost only once it's in the gas. An H atom that splits off an arriving molecule on a metal is assumed not to return. The rate includes the wait for a molecule, so it can't exceed the collisions, and methods that all reach that limit may still differ on the barrier. Tunnelling, other conformers and a weakly bound molecule's free gliding are left out, so the spread isn't the whole error. These are single steps on an ideal face, and not rates of growth.", "celsius": [150, 250, 350], "pressures_Pa": {"precursor": 10, "inhibitor": 100}}, "surfaces": {"TiN(100)": {"is": "bare TiN(100)", "work_function_eV": {"r²SCAN+rVV10": 2.79}}, "Si₃N₄": {"is": "amorphous Si₃N₄ with 4.3 NH₂ and 4.3 NH per nm²", "note": "This is one patch of 1.2 nm² of one glass, whose sites differ from each other and from other patches'. Its top has tetrahedra that share an edge, which may be unusually reactive.", "slab's_band_edges_from_the_vacuum_eV": {"r²SCAN+rVV10": {"highest_filled": -4.53, "lowest_empty": -0.76}, "HSE06-D3(BJ)": {"highest_filled": -5.15, "lowest_empty": -0.75}}}}, "precursor_on_the_clean_surfaces": {"TiN(100)": {"cell": "1.16 nm², 104 atoms before the gas, 3×3 k-points and 510 eV", "doubts": ["Some of these results are doubtful; see the notes after them."], "whole_molecule": {"held_by": "no bond or hydrogen bond, going by distances", "shortest_distances_Å": {"its C to the face's Ti": 2.78}, "bader_charge_of_the_bound_molecule_e": -0.08, "binding_energy_eV": {"r²SCAN+rVV10": -1.09, "rev-vdW-DF2": -0.86, "optB88-vdW": -1.1, "spread": "0.24 eV (22%)"}, "vibrations": "calculated", "desorption": {"log10_prefactor_per_second_at_250_C": 17.9, "log10_rate_constant_per_second": {"r²SCAN+rVV10": [5.9, 8.2, 9.8], "rev-vdW-DF2": [8.6, 10.4, 11.6], "optB88-vdW": [5.8, 8.2, 9.7], "spread": [2.8, 2.2, 1.9]}}}, "fastest_reaction_by_r²SCAN+rVV10_at_250_C": {"equation": "Ru(EtCp)₂ → C₁₄H₁₇Ru* + H*, by C–H scission, on the face's metal atoms", "doubts": ["Some of these results are doubtful; see the notes after them."], "sort": "scission of one of its C–H bonds on the face's metal atoms", "lengths_at_its_top_Å": {"C–H, parting": 2.07}, "bader_charge_of_the_gas's_atoms_at_its_end_e": -1.14, "barrier_eV": {"r²SCAN+rVV10": 1.41, "rev-vdW-DF2": 1.35, "optB88-vdW": 1.31, "spread": "0.10 eV (7%)"}, "top_eV": {"r²SCAN+rVV10": 0.33, "rev-vdW-DF2": 0.49, "optB88-vdW": 0.21, "spread": "0.28 eV (85%)"}, "reaction_energy_eV": {"r²SCAN+rVV10": -0.68, "rev-vdW-DF2": -0.2, "optB88-vdW": -0.58, "spread": "0.48 eV (71%)"}, "vibrations": "calculated", "log10_prefactor_per_second_at_250_C": 13.2, "notes_on_the_results": {"doubts": ["By r²SCAN+rVV10 at 250 °C its H could return within a second, so its rate holds only if that H is carried off.", "On its path the molecule comes near its periodic image, so the values include that contact.", "Its reaction energy is that of a lower form of the product, to which no way was calculated."]}}, "log10_rate_of_the_fastest_reaction_per_site_per_second": {"r²SCAN+rVV10": [-3.4, -2.9, -2.6], "rev-vdW-DF2": [-5.3, -4.5, -3.9], "optB88-vdW": [-2.0, -1.8, -1.6], "spread": [3.3, 2.7, 2.3]}, "other_reactions": [{"equation": "Ru(EtCp)₂ → C₁₄H₁₇Ru* + H*, by C–H scission, with the H going to the face's N", "doubts": ["Some of these results are doubtful; see the notes after them."], "r²SCAN+rVV10": {"top_eV": -0.11, "reaction_energy_eV": -0.38}, "notes_on_the_results": {"doubts": ["At 250 °C its product mostly falls back.", "On its path the molecule comes near its periodic image, so the values include that contact."]}}, {"equation": "Ru(EtCp)₂ → Ru(EtCp)* + EtCp*", "r²SCAN+rVV10": {"top_eV": 1.11, "reaction_energy_eV": -1.98}}], "notes_on_the_results": {"doubts": ["The program warned of the electronic state or energy of the bound molecule (density in vacuum)."]}}, "Si₃N₄": {"cell": "1.16 nm², 105 atoms before the gas, 1×1 k-points and 510 eV", "doubts": ["Some of these results are doubtful; see the notes after them."], "whole_molecule": {"held_by": "no bond or hydrogen bond, going by distances", "shortest_distances_Å": {"its H to the face's Si": 2.65}, "bader_charge_of_the_bound_molecule_e": -0.01, "binding_energy_eV": {"r²SCAN+rVV10": -0.91, "rev-vdW-DF2": -0.8, "optB88-vdW": -1.08, "HSE06-D3(BJ)": -1.05, "ωB97M-V": -1.04, "spread": "0.28 eV (31%)"}, "vibrations": "calculated", "desorption": {"log10_prefactor_per_second_at_250_C": 17.6, "log10_rate_constant_per_second": {"r²SCAN+rVV10": [8.0, 9.8, 11.0], "rev-vdW-DF2": [9.3, 10.9, 12.0], "optB88-vdW": [6.0, 8.2, 9.7], "HSE06-D3(BJ)": [6.3, 8.5, 9.9], "ωB97M-V": [6.5, 8.6, 10.0], "spread": [3.3, 2.7, 2.3]}}}, "fastest_reaction_by_r²SCAN+rVV10_at_250_C": {"equation": "N–H* + Ru(EtCp)₂ → N–Ru(EtCp)* + EtCpH", "doubts": ["Some of these results are doubtful; see the notes after them."], "sort": "exchange of its EtCp with the face's N–H", "lengths_at_its_top_Å": {"N–H, parting": 1.43, "H–C, forming": 1.29, "Ru–N, forming": 2.11}, "barrier_eV": {"r²SCAN+rVV10": 2.53, "rev-vdW-DF2": 2.42, "optB88-vdW": 2.37, "HSE06-D3(BJ)": 2.73, "ωB97M-V": 3.03, "spread": "0.66 eV (26%)"}, "top_eV": {"r²SCAN+rVV10": 1.61, "rev-vdW-DF2": 1.62, "optB88-vdW": 1.29, "HSE06-D3(BJ)": 1.68, "ωB97M-V": 1.99, "spread": "0.70 eV (43%)"}, "reaction_energy_with_the_by_product_in_the_gas_eV": {"r²SCAN+rVV10": 1.74, "rev-vdW-DF2": 1.67, "optB88-vdW": 1.47, "HSE06-D3(BJ)": 1.69, "ωB97M-V": 1.82, "spread": "0.35 eV (20%)"}, "desorption_barrier_of_the_by_product_eV": {"r²SCAN+rVV10": 0.66, "rev-vdW-DF2": 0.56, "optB88-vdW": 0.74, "HSE06-D3(BJ)": 0.54, "ωB97M-V": 0.48, "spread": "0.26 eV (39%)"}, "vibrations": "calculated", "log10_prefactor_per_second_at_250_C": 12.3, "notes_on_the_results": {"doubts": ["A stretch of its way has no located saddle, and a higher one may lie there.", "A path with a saddle 0.18 eV lower was passed over, for its poorer product or its other stages."]}}, "log10_rate_of_the_fastest_reaction_per_site_per_second": {"r²SCAN+rVV10": [-20.0, -16.4, -14.0], "rev-vdW-DF2": [-20.1, -16.5, -14.1], "optB88-vdW": [-16.2, -13.4, -11.4], "HSE06-D3(BJ)": [-20.8, -17.1, -14.5], "ωB97M-V": [-24.4, -20.1, -17.0], "spread": [8.2, 6.7, 5.6]}, "notes_on_the_results": {"doubts": ["The bound molecule comes within 2.7 Å of its periodic image, so its energy includes that contact."]}}}, "inhibitor_on_the_clean_surfaces": {"TiN(100)": {"cell": "1.16 nm², 104 atoms before the gas, 3×3 k-points and 510 eV", "doubts": ["Some of these results are doubtful; see the notes after them."], "whole_molecule": {"held_by": "2 bonds between its S and the face's Ti", "shortest_distances_Å": {"its S to the face's Ti": 2.69}, "bader_charge_of_the_bound_molecule_e": -0.04, "binding_energy_eV": {"r²SCAN+rVV10": -1.22, "rev-vdW-DF2": -1.1, "optB88-vdW": -1.21, "spread": "0.12 eV (10%)"}, "vibrations": "calculated", "desorption": {"log10_prefactor_per_second_at_250_C": 17.3, "log10_rate_constant_per_second": {"r²SCAN+rVV10": [4.0, 6.5, 8.2], "rev-vdW-DF2": [5.4, 7.7, 9.2], "optB88-vdW": [4.1, 6.7, 8.4], "spread": [1.4, 1.2, 1.0]}}}, "fastest_reaction_by_r²SCAN+rVV10_at_250_C": {"equation": "ethanedithiol → C₂H₅S₂* + H*, by S–H scission, with the H going to the face's N", "doubts": ["Some of these results are doubtful; see the notes after them."], "sort": "scission of its S–H bond at the face's N", "lengths_at_its_top_Å": {"S–H, parting": 1.53, "H–N, forming": 1.51}, "bader_charge_of_the_gas's_atoms_at_its_end_e": -0.27, "barrier_eV": {"r²SCAN+rVV10": 0.16, "rev-vdW-DF2": 0.19, "optB88-vdW": 0.23, "spread": "0.07 eV (44%)"}, "top_eV": {"r²SCAN+rVV10": -1.06, "rev-vdW-DF2": -0.91, "optB88-vdW": -0.98, "spread": "0.15 eV (14%)"}, "vibrations": "calculated", "log10_prefactor_per_second_at_250_C": 12.5, "notes_on_the_results": {"doubts": ["By r²SCAN+rVV10 at 250 °C its H could return within a second, so its rate holds only if that H is carried off."]}}, "log10_rate_of_the_fastest_reaction_per_site_per_second": {"r²SCAN+rVV10": [5.4, 5.4, 5.3], "rev-vdW-DF2": [5.4, 5.4, 5.3], "optB88-vdW": [5.4, 5.4, 5.3], "spread": [0.0, 0.0, 0.0]}, "other_reactions": [{"equation": "ethanedithiol → C₂H₅S₂* + H*, by S–H scission, on the face's metal atoms", "r²SCAN+rVV10": {"top_eV": -0.66}}], "notes_on_the_results": {"doubts": ["The program warned of the electronic state or energy of the bound molecule (density in vacuum)."]}}, "Si₃N₄": {"cell": "1.16 nm², 105 atoms before the gas, 1×1 k-points and 510 eV", "whole_molecule": {"held_by": "1 hydrogen bond between its S and the face's H and 1 hydrogen bond between its H and the face's N", "shortest_distances_Å": {"its S to the face's H": 2.67, "its H to the face's N": 2.38}, "bader_charge_of_the_bound_molecule_e": -0.03, "binding_energy_eV": {"r²SCAN+rVV10": -0.8, "rev-vdW-DF2": -0.74, "optB88-vdW": -0.89, "HSE06-D3(BJ)": -0.92, "ωB97M-V": -0.82, "spread": "0.18 eV (23%)"}, "vibrations": "calculated", "desorption": {"log10_prefactor_per_second_at_250_C": 16.5, "log10_rate_constant_per_second": {"r²SCAN+rVV10": [8.2, 9.8, 10.9], "rev-vdW-DF2": [9.0, 10.4, 11.4], "optB88-vdW": [7.2, 9.0, 10.2], "HSE06-D3(BJ)": [6.8, 8.7, 9.9], "ωB97M-V": [8.0, 9.7, 10.7], "spread": [2.2, 1.7, 1.5]}}}, "fastest_reaction_by_r²SCAN+rVV10_at_250_C": {"equation": "NH₂* + ethanedithiol → C₂H₅S₂* + NH₃", "doubts": ["Some of these results are doubtful; see the notes after them."], "sort": "condensation of its S–H with the face's N–H group", "lengths_at_its_top_Å": {"S–H, parting": 2.52, "H–N, forming": 1.02, "Si–S, forming": 2.72}, "barrier_eV": {"r²SCAN+rVV10": 0.92, "rev-vdW-DF2": 0.83, "optB88-vdW": 0.91, "HSE06-D3(BJ)": 0.91, "ωB97M-V": 1.02, "spread": "0.19 eV (21%)"}, "top_eV": {"r²SCAN+rVV10": 0.12, "rev-vdW-DF2": 0.09, "optB88-vdW": 0.02, "HSE06-D3(BJ)": -0.01, "ωB97M-V": 0.2, "spread": "0.21 eV (175%)"}, "reaction_energy_with_the_by_product_in_the_gas_eV": {"r²SCAN+rVV10": -0.2, "rev-vdW-DF2": -0.23, "optB88-vdW": -0.29, "HSE06-D3(BJ)": -0.37, "ωB97M-V": -0.2, "spread": "0.17 eV (85%)"}, "desorption_barrier_of_the_by_product_eV": {"r²SCAN+rVV10": 0.52, "rev-vdW-DF2": 0.49, "optB88-vdW": 0.54, "HSE06-D3(BJ)": 0.54, "ωB97M-V": 0.52, "spread": "0.05 eV (10%)"}, "vibrations": "calculated", "log10_prefactor_per_second_at_250_C": 11.0, "notes_on_the_results": {"doubts": ["One of its bonds parts where no saddle was located, so its saddle is that of another stage."]}}, "log10_rate_of_the_fastest_reaction_per_site_per_second": {"r²SCAN+rVV10": [-3.3, -2.8, -2.4], "rev-vdW-DF2": [-3.0, -2.5, -2.2], "optB88-vdW": [-2.2, -1.9, -1.6], "HSE06-D3(BJ)": [-1.8, -1.6, -1.4], "ωB97M-V": [-4.3, -3.5, -3.0], "spread": [2.5, 1.9, 1.6]}, "other_reactions": [{"equation": "ethanedithiol → C₂H₅S₂* + H*, by S–H scission, opening one of the face's Si–N bonds", "r²SCAN+rVV10": {"top_eV": -0.23}, "notes_on_the_results": {"doubts": ["At 250 °C its product mostly falls back.", "A path with a saddle 0.12 eV lower was passed over, for its poorer product or its other stages."]}}]}}, "inhibitor_layers": {"TiN(100)": {"form": "a layer of C₂H₅S₂ from ethanedithiol, held by S–Ti bonds (ethanedithiol → C₂H₅S₂* + ½ H₂)", "doubts": ["Some of these results are doubtful; see the notes after them."], "molecules_in_the_cell": 6, "molecules_per_nm2": 3.4, "height_Å": 4.5, "bonds_to_the_face": {"S–Ti": {"for_each_molecule": 2.0, "mean_Å": 2.58}}, "share_of_the_face_hidden_from_above": 0.92, "widest_opening_from_above_Å": 1.5, "widest_opening_with_one_missing_Å": 4.2, "energy_of_adding_the_first_eV": {"r²SCAN+rVV10": -2.02, "rev-vdW-DF2": -1.77, "optB88-vdW": -1.9, "spread": "0.25 eV (12%)"}, "loss_by_heat": {"equation": "C₂H₅S₂* → C₂H₄ + HS* + S*", "doubts": ["Some of these results are doubtful; see the notes after them."], "top_eV": {"r²SCAN+rVV10": 1.6, "rev-vdW-DF2": 1.52, "optB88-vdW": 1.42, "spread": "0.18 eV (11%)"}, "reaction_energy_eV": {"r²SCAN+rVV10": 0.33, "rev-vdW-DF2": 0.44, "optB88-vdW": 0.28, "spread": "0.16 eV (48%)"}, "vibrations": "calculated and estimated", "log10_rate_of_crossing_its_top_per_molecule_per_second": {"r²SCAN+rVV10": [-4.0, -0.4, 2.0], "rev-vdW-DF2": [-3.1, 0.3, 2.6], "optB88-vdW": [-1.9, 1.2, 3.4], "spread": [2.1, 1.6, 1.4]}, "notes_on_the_results": {"doubts": ["By r²SCAN+rVV10 at 250 °C its product mostly falls back, so its rate of crossing is an upper limit on its decomposing by this path.", "Bonds other than its own changed too, and the energies include that.", "In C₂H₅S₂* → C₂H₄ + HS* + S* nothing was followed to the gas. Its products lie where the path ended, which may be far above their lowest places. So the molecule may decompose nearly as fast as it crosses that top.", "Its molecules also rest on the face by a fully bonded N, O or S. Scissions at that atom weren't searched, so the layer may go far sooner than this."]}}, "notes_on_the_results": {"doubts": ["The program warned of the cell with 7 molecules (density in vacuum)."]}}, "Si₃N₄": {"form": "a layer of C₂H₅S₂ from ethanedithiol, held by S–Si bonds, in place of some of the face's NH₂ (ethanedithiol + NH₂* → C₂H₅S₂* + NH₃)", "molecules_in_the_cell": 4, "molecules_per_nm2": 3.4, "height_Å": 3.2, "bonds_to_the_face": {"S–Si": {"for_each_molecule": 1.0, "mean_Å": 2.16}}, "share_of_the_face_hidden_from_above": 0.87, "widest_opening_from_above_Å": 2.4, "widest_opening_with_one_missing_Å": 3.9, "face's_protons_left_in_the_cell": {"N–H": 7}, "energy_of_adding_the_first_eV": {"r²SCAN+rVV10": -0.49, "rev-vdW-DF2": -0.5, "optB88-vdW": -0.57, "HSE06-D3(BJ)": -0.73, "ωB97M-V": -0.49, "spread": "0.24 eV (49%)"}, "loss_by_heat": {"equation": "C₂H₅S₂* → C₂H₄S + S* + H*", "doubts": ["Some of these results are doubtful; see the notes after them."], "top_eV": {"r²SCAN+rVV10": 2.08, "rev-vdW-DF2": 1.95, "optB88-vdW": 2.0, "HSE06-D3(BJ)": 2.16, "ωB97M-V": 2.4, "spread": "0.45 eV (22%)"}, "reaction_energy_with_the_by_product_in_the_gas_eV": {"r²SCAN+rVV10": 1.54, "rev-vdW-DF2": 1.44, "optB88-vdW": 1.58, "HSE06-D3(BJ)": 1.69, "ωB97M-V": 1.69, "spread": "0.25 eV (16%)"}, "vibrations": "calculated", "log10_rate_per_molecule_per_second": {"r²SCAN+rVV10": [-11.2, -6.7, -3.6], "rev-vdW-DF2": [-9.7, -5.5, -2.6], "optB88-vdW": [-10.3, -6.0, -3.0], "HSE06-D3(BJ)": [-12.3, -7.5, -4.3], "ωB97M-V": [-15.1, -9.8, -6.2], "spread": [5.4, 4.3, 3.6]}, "notes_on_the_results": {"doubts": ["The layer is crowded, in that its weakest molecule gains 0.3 eV less than a lone one in r²SCAN+rVV10. Any one molecule's loss can relieve that, so a fast loss may only thin the layer."]}}, "notes_on_the_results": {"doubts": ["By r²SCAN+rVV10 this form wouldn't be taken up in 100 s at 100 Pa and then stay for a second, between 100 and 300 °C, so the layer may not form."]}}}, "precursor_on_a_full_layer": {"TiN(100)": {"note": "These take the layer as given, though r²SCAN+rVV10 doesn't show it to stay at 350 °C.", "cell": "1.78 nm², with 214 atoms in the slab and its layer, 2×2 k-points and a cutoff of 510 eV", "not_searched": ["The clean face's reaction Ru(EtCp)₂ → Ru(EtCp)* + EtCp* wasn't searched here.", "The clean face's reaction Ru(EtCp)₂ → C₁₄H₁₇Ru* + H*, by C–H scission, with the H going to the face's N wasn't searched here.", "The products of scission of one of its C–H bonds on the face's metal atoms didn't keep their bonds as DFT relaxed them."], "whole_molecule": {"held_by": "no bond or hydrogen bond, going by distances", "shortest_distances_Å": {"its H to an inhibitor's S": 2.56}, "height_of_its_Ru_above_the_undisturbed_layer's_highest_heavy_atom_Å": 3.4, "bader_charge_of_the_bound_molecule_e": -0.02, "binding_energy_eV": {"r²SCAN+rVV10": -0.87, "rev-vdW-DF2": -0.79, "optB88-vdW": -1.06, "spread": "0.27 eV (31%)"}, "vibrations": "estimated", "desorption": {"log10_prefactor_per_second_at_250_C": 18.2, "log10_rate_constant_per_second": {"r²SCAN+rVV10": [9.2, 11.0, 12.1], "rev-vdW-DF2": [10.2, 11.7, 12.8], "optB88-vdW": [6.9, 9.1, 10.5], "spread": [3.3, 2.6, 2.3]}}}, "fastest_reaction_by_r²SCAN+rVV10_at_250_C": {"equation": "[C₂H₄S₂]H* + Ru(EtCp)₂ → [C₂H₄S₂]Ru(EtCp)* + EtCpH, where the inhibitor's group is in square brackets", "doubts": ["Some of these results are doubtful; see the notes after them."], "sort": "an attack at the inhibitor's own S–H", "lengths_at_its_top_Å": {"S–H, parting": 1.56, "H–C, forming": 1.48, "Ru–S, forming": 2.37}, "barrier_eV": {"r²SCAN+rVV10": 2.62, "rev-vdW-DF2": 2.52, "optB88-vdW": 2.52, "spread": "0.10 eV (4%)"}, "top_eV": {"r²SCAN+rVV10": 1.75, "rev-vdW-DF2": 1.73, "optB88-vdW": 1.46, "spread": "0.29 eV (17%)"}, "reaction_energy_with_the_by_product_in_the_gas_eV": {"r²SCAN+rVV10": 0.31, "rev-vdW-DF2": 0.31, "optB88-vdW": 0.19, "spread": "0.12 eV (39%)"}, "desorption_barrier_of_the_by_product_eV": "The products lie under 0.1 eV higher apart than where the path ended, which may be a strained state.", "vibrations": "estimated", "log10_prefactor_per_second_at_250_C": 13.0, "notes_on_the_results": {"doubts": ["Its saddle wasn't followed down to the reactants and the products.", "The search met a form of the layer that lies 0.44 eV below the one that it was given, and its energies count from that.", "Other bonds changed too, or an inhibitor was pushed up, and the energies include that."]}}, "notes_on_the_results": {"doubts": ["The search met a form of the layer that lies 0.44 eV below the one that it was given, and its energies count from that."]}}, "Si₃N₄": {"note": "These take the layer as given, though r²SCAN+rVV10 doesn't show it to stay at 150 or 250 or 350 °C.", "cell": "1.16 nm², with 129 atoms in the slab and its layer, 1×1 k-points and a cutoff of 510 eV", "doubts": ["Some of these results are doubtful; see the notes after them."], "whole_molecule": {"held_by": "no bond or hydrogen bond, going by distances", "shortest_distances_Å": {"its H to an inhibitor's S": 2.77}, "height_of_its_Ru_above_the_undisturbed_layer's_highest_heavy_atom_Å": 3.0, "bader_charge_of_the_bound_molecule_e": -0.01, "binding_energy_eV": {"r²SCAN+rVV10": -0.76, "rev-vdW-DF2": -0.7, "optB88-vdW": -0.96, "HSE06-D3(BJ)": -0.81, "ωB97M-V": -0.89, "spread": "0.26 eV (34%)"}, "vibrations": "estimated", "desorption": {"log10_prefactor_per_second_at_250_C": 18.2, "log10_rate_constant_per_second": {"r²SCAN+rVV10": [10.5, 12.0, 13.0], "rev-vdW-DF2": [11.2, 12.6, "at once"], "optB88-vdW": [8.1, 10.1, 11.4], "HSE06-D3(BJ)": [9.9, 11.5, 12.6], "ωB97M-V": [9.0, 10.8, 12.0], "spread": [3.1, 2.5, null]}}}, "fastest_reaction_by_r²SCAN+rVV10_at_250_C": {"equation": "[C₂H₄S₂]H* + Ru(EtCp)₂ → [C₂H₄S₂]Ru(EtCp)* + EtCpH, where the inhibitor's group is in square brackets", "sort": "an attack at the inhibitor's own S–H", "lengths_at_its_top_Å": {"S–H, parting": 1.6, "H–C, forming": 1.45, "Ru–S, forming": 2.37}, "barrier_eV": {"r²SCAN+rVV10": 1.69, "rev-vdW-DF2": 1.64, "optB88-vdW": 1.57, "HSE06-D3(BJ)": 1.87, "ωB97M-V": 2.19, "spread": "0.62 eV (37%)"}, "top_eV": {"r²SCAN+rVV10": 0.93, "rev-vdW-DF2": 0.93, "optB88-vdW": 0.61, "HSE06-D3(BJ)": 1.06, "ωB97M-V": 1.3, "spread": "0.69 eV (74%)"}, "reaction_energy_with_the_by_product_in_the_gas_eV": {"r²SCAN+rVV10": 0.44, "rev-vdW-DF2": 0.47, "optB88-vdW": 0.28, "HSE06-D3(BJ)": 0.47, "ωB97M-V": 0.64, "spread": "0.36 eV (82%)"}, "desorption_barrier_of_the_by_product_eV": {"r²SCAN+rVV10": 0.58, "rev-vdW-DF2": 0.58, "optB88-vdW": 0.7, "HSE06-D3(BJ)": 0.46, "ωB97M-V": 0.61, "spread": "0.24 eV (41%)"}, "vibrations": "calculated and estimated", "log10_prefactor_per_second_at_250_C": 13.7, "notes_on_the_results": {"doubts": ["The search met a form of the layer that lies 0.21 eV below the one that it was given, and its energies count from that."]}}, "other_reactions": [{"equation": "N–H* + Ru(EtCp)₂ → N–Ru(EtCp)* + EtCpH", "doubts": ["Some of these results are doubtful; see the notes after them."], "r²SCAN+rVV10": {"top_eV": 2.71, "reaction_energy_with_the_by_product_in_the_gas_eV": 2.6}, "notes_on_the_results": {"doubts": ["Its saddle wasn't followed down to the reactants and the products.", "The search met a form of the layer that lies 0.21 eV below the one that it was given, and its energies count from that."]}}], "notes_on_the_results": {"doubts": ["The bound precursor comes within 2.6 Å of its periodic image, so its energy includes that contact.", "The search met a form of the layer that lies 0.21 eV below the one that it was given, and its energies count from that."]}}}, "precursor_on_a_layer_with_one_molecule_missing": {"TiN(100)": {"note": "These take the layer as given, though r²SCAN+rVV10 doesn't show it to stay at 350 °C.", "cell": "1.78 nm², with 205 atoms in the slab and its layer, 2×2 k-points and a cutoff of 510 eV", "not_searched": ["The clean face's reaction Ru(EtCp)₂ → Ru(EtCp)* + EtCp* wasn't searched here.", "The clean face's reaction Ru(EtCp)₂ → C₁₄H₁₇Ru* + H*, by C–H scission, with the H going to the face's N wasn't searched here.", "The products of scission of one of its C–H bonds on the face's metal atoms didn't keep their bonds as DFT relaxed them."], "whole_molecule": {"held_by": "no bond or hydrogen bond, going by distances", "shortest_distances_Å": {"its C to the face's Ti": 2.83}, "height_of_its_Ru_above_the_undisturbed_layer's_highest_heavy_atom_Å": 0.9, "bader_charge_of_the_bound_molecule_e": -0.06, "binding_energy_eV": {"r²SCAN+rVV10": -1.25, "rev-vdW-DF2": -1.04, "optB88-vdW": -1.39, "spread": "0.35 eV (28%)"}, "vibrations": "estimated", "desorption": {"log10_prefactor_per_second_at_250_C": 18.2, "log10_rate_constant_per_second": {"r²SCAN+rVV10": [4.7, 7.3, 9.1], "rev-vdW-DF2": [7.2, 9.4, 10.8], "optB88-vdW": [3.0, 5.9, 7.9], "spread": [4.2, 3.5, 2.9]}}}, "fastest_reaction_by_r²SCAN+rVV10_at_250_C": {"equation": "[C₂H₅S₂]* + Ru(EtCp)₂ → EtCp* + [C₂H₅S₂]Ru(EtCp)*, where the inhibitor's group is in square brackets", "doubts": ["Some of these results are doubtful; see the notes after them."], "sort": "an attack at the S that anchors the inhibitor, with a ligand going to the face's Ti", "lengths_at_its_top_Å": {"Ru–C, parting": 2.66, "Ru–S, forming": 2.99, "C–Ti, forming": 2.62}, "barrier_eV": {"r²SCAN+rVV10": 2.3, "rev-vdW-DF2": 2.27, "optB88-vdW": 2.23, "spread": "0.07 eV (3%)"}, "top_eV": {"r²SCAN+rVV10": 1.05, "rev-vdW-DF2": 1.23, "optB88-vdW": 0.84, "spread": "0.39 eV (37%)"}, "vibrations": "estimated", "log10_prefactor_per_second_at_250_C": 12.7, "notes_on_the_results": {"doubts": ["By r²SCAN+rVV10 at 250 °C its product mostly falls back, so its rate rests on the assumed further step, and would be higher if that is quicker.", "Its saddle wasn't followed down to the reactants and the products.", "The search met a form of the layer that lies 0.24 eV below the one that it was given, and its energies count from that.", "Other bonds changed too, or an inhibitor was pushed up, and the energies include that."]}}, "log10_rate_of_the_fastest_reaction_per_site_per_second": {"r²SCAN+rVV10": [-16.7, -16.2, -15.9], "rev-vdW-DF2": [-19.2, -18.3, -17.7], "optB88-vdW": [-15.8, -14.6, -14.6], "spread": [3.4, 3.7, 3.1]}, "notes_on_the_results": {"doubts": ["The search met a form of the layer that lies 0.24 eV below the one that it was given, and its energies count from that."]}}}, "comparison": {"about": "These are calculated steps on ideal slabs, and no forecast of whether or where a film grows, even where the methods agree. A rule that we built on such steps called 22 of 50 published cases of selective deposition rightly (44%), where always saying “no selectivity” gets 25. What follows comes from the same states as the rates above. The precursor's uptake is how often an empty site gains it for at least a second. Where the bound molecule stays that long, every collision is assumed to count, less any that a calculated saddle before that state turns back. Otherwise it's the collisions times the chance of its likeliest reaction that leaves its central atom there. It has a range where a product can fall back or carry that atom off, or where the whole molecule, if it ignored its neighbours, would fill most sites but leaves within a second, as the further step that uses that state up takes a second or no time. Where r²SCAN+rVV10 has a by-product leave within that second, its calculated exit is the further step, and gives no range. By our own criterion the inhibitor stays where a lone molecule takes the layer's form within 100 s at 100 Pa, and then can't return to the gas within a second. A form that loses an H to a metal, or an acidic one to a bare metallic nitride's N or a metal's adsorbed O (whose hop to the metal is assumed), stays instead unless it's over 0.2 eV uphill in free energy, with that H adsorbed or gone as H₂ at 0.1 Pa, and always where we lack the H's energy. The layer is then taken to be complete, unless heat removes one of its molecules, or takes one over the top of a scission on a metal (other than a β hydrogen's), within a second, which may only thin it, and the precursor then has no rate. Nor has it where a form that wouldn't last crosses such a top, or loses one of two fragments other than H, sooner than it returns to the gas. Otherwise, where no form stays the surface is taken to be clean, though a few molecules may still break there, and where only another form does, whose layer wasn't calculated, the precursor has no rate. A layer is full by our own cut-off on what a further molecule gains, and a missing molecule's site is as it was before the inhibitor came. Further bonds, cross-links and reactions of a molecule's leftover ligands are left out, and only a few sorts of loss were searched. A form that has given off a by-product is assumed not to return, though on a hydroxylated oxide it might, by taking a neighbouring OH's proton.", "the_inhibitor's_fate": {"TiN(100)": {"note": "These leave out a possible way of decomposing, which wasn't searched.", "r²SCAN+rVV10": ["stays", "stays", "thins or decomposes"], "rev-vdW-DF2": ["stays", "thins or decomposes", "thins or decomposes"], "optB88-vdW": ["stays", "thins or decomposes", "thins or decomposes"]}, "Si₃N₄": {"r²SCAN+rVV10": ["reacts too slowly to stay", "reacts too slowly to stay", "reacts too slowly to stay"], "rev-vdW-DF2": ["reacts too slowly to stay", "reacts too slowly to stay", "reacts too slowly to stay"], "optB88-vdW": ["reacts too slowly to stay", "stays", "stays"], "HSE06-D3(BJ)": ["stays", "stays", "stays"], "ωB97M-V": ["reacts too slowly to stay", "reacts too slowly to stay", "reacts too slowly to stay"]}}, "log10_of_the_precursor's_uptake_on_TiN(100)_over_that_on_Si₃N₄": {"without the inhibitor": {"r²SCAN+rVV10": ["16.6 to 21.8", "13.5 to 17.7", "11.4 to 15.0"], "rev-vdW-DF2": ["14.8 to 18.7", "12.1 to 15.2", "10.2 to 12.9"], "optB88-vdW": ["14.2 to 17.1", "11.6 to 13.9", "9.8 to 11.8"], "spread": [4.7, 3.8, 3.2]}}, "at_250_C": {"the inhibitor": "By r²SCAN+rVV10, on TiN(100) the inhibitor stays, and on Si₃N₄ it reacts too slowly to stay. On TiN(100) the layer's form lasts only if the H that it loses is carried off. On TiN(100) heat breaks up a better-held molecule of the layer in very roughly 10^0 s (C₂H₅S₂* → C₂H₄ + HS* + S*, +0.3 eV), though its fragments may rejoin. What that leaves can differ from the calculated gap. On TiN(100) the layer may decompose far sooner than calculated, by a scission that wasn't searched. On TiN(100) no rate is given for the layer's loss by H₂. On Si₃N₄ the inhibitor would react in about 10^2.8 s, so a longer dose or a slightly lower barrier would leave some of it. By rev-vdW-DF2 and optB88-vdW, on TiN(100) it thins or decomposes. By optB88-vdW and HSE06-D3(BJ), on Si₃N₄ it stays.", "without the inhibitor": "By r²SCAN+rVV10, on TiN(100) the precursor is taken up by reacting (Ru(EtCp)₂ → C₁₄H₁₇Ru* + H*, by C–H scission, on the face's metal atoms), at about 10^-3 s⁻¹, or at about 10^1 s⁻¹ if the product of another path (Ru(EtCp)₂ → C₁₄H₁₇Ru* + H*, by C–H scission, with the H going to the face's N), which can fall back, is used up at once. On TiN(100) that holds only if the H that it loses doesn't return. On Si₃N₄ the precursor is taken up by reacting (N–H* + Ru(EtCp)₂ → N–Ru(EtCp)* + EtCpH), at under 10^-10 s⁻¹. On Si₃N₄ part of that reaction's way has no calculated top, so the rate may be too high. On Si₃N₄ that reaction may have an easier way than the one that is given, so the rate may be too low. Its calculated uptake is at least tenfold faster on TiN(100) by all 3 methods."}}, "run_times": {"about": "Measured hours of all the calculations that this pair draws on, most of which other records share. A card is a GPU.", "programs": ["dft", "dft", "PET-MAD-S 1.6.0", "dft-python", "simple-dftd3 1.7"], "r²SCAN+rVV10": {"core_hours": 1459.12, "card_hours": 0.33}, "rev-vdW-DF2": {"core_hours": 165.95}, "optB88-vdW": {"core_hours": 175.43}, "HSE06-D3(BJ)": {"core_hours": 51.89, "card_hours": 0.04}, "ωB97M-V": {"core_hours": 195.07, "card_hours": 0.07}, "searches, and other runs": {"core_hours": 837.37, "card_hours": 0.25}}}